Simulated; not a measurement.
{"formula": "Y4PTe3", "space_group": "I4/mmm", "property": "relaxed structure and formation energy", "method": {"name": "r²SCAN+rVV10", "program": "dft"}, "notes": ["A learned potential took the relaxation's first steps, and DFT finished it. No distortion of lower symmetry was looked for, except any that an order of spins or orbitals brings, so the crystal may be unstable against one.", "The values with spin–orbit coupling rest on a further run, with no atom moved. All the others leave it out.", "The hull is built from a list of measured and predicted phases of these elements, in the same method. Most of those were relaxed by a learned potential and then loosely by DFT, which in a few left the potential's cell as it was.", "In our tests the cohesive energies of 22 transition metals missed by 0.4 eV per atom on average, and a compound carries its elements' errors in proportion.", "The states at the Fermi level are averaged over about 0.1 eV.", "A label such as Y1 counts that element's sites, in the structure's order.", "The formation energy is relative to hcp Y (ferromagnetic in r²SCAN+rVV10, unlike the real metal; the moments lower that metal by about 40 meV per Y atom), black P (measured enthalpies usually start from red P or else from white P, which lies higher) and trigonal Te.", "Our list of phases has no other structure of this formula, so none was compared."], "structure": {"cell": {"a": 6.017, "c": 12.168}, "sites": [["Y", "4c", 0, 0.5, 0], ["Y", "4e", 0, 0, 0.2215], ["P", "2a", 0, 0, 0], ["Te", "2b", 0, 0, 0.5], ["Te", "4d", 0, 0.5, 0.25]], "relaxed_in": "r²SCAN+rVV10", "before_relaxation": {"source": "a calculated one from the Alexandria database", "space_group": "I4/mmm", "cell": {"a": 6.042, "c": 12.261}, "sites": [["Y", "4c", 0, 0.5, 0], ["Y", "4e", 0, 0, 0.2205], ["P", "2a", 0, 0, 0], ["Te", "2b", 0, 0, 0.5], ["Te", "4d", 0, 0.5, 0.25]]}}, "values": {"formation_energy_eV_per_atom": -1.631, "energy_above_hull_meV_per_atom": 79, "cohesive_energy_eV_per_atom": 5.18, "band_gap_eV": 0.0, "states_at_fermi_level_per_eV_per_atom": 0.39, "unenhanced_sommerfeld_coefficient_mJ_per_K2_per_mol_of_atoms": 0.91, "density_g_per_cm3": 5.8, "volume_Å3_per_atom": 27.53, "magnetic_order": "none", "formation_energy_with_spin_orbit_eV_per_atom": -1.624, "band_gap_with_spin_orbit_eV": 0.0, "states_at_fermi_level_with_spin_orbit_per_eV_per_atom": 0.39, "dimensions_of_bonding": 3, "is_polar": false, "nearest_neighbours_Å": {"Y–P": 2.7, "Y–Te": 3.01}, "neighbours": {"Y1": "2 P at 3.01 Å and 4 Te (2 at 3.01 and 2 at 3.04 Å) [YP₂Te₄ octahedron]", "Y2": "1 P at 2.70 Å and 5 Te (4 at 3.03 and 1 at 3.39 Å) [YPTe₅ octahedron, uneven bonds, angles 83 to 97°]", "P": "6 Y (2 at 2.70 and 4 at 3.01 Å)", "Te1": "6 Y (4 at 3.01 and 2 at 3.39 Å)", "Te2": "6 Y (4 at 3.03 and 2 at 3.04 Å)"}, "lowest_mixture_of_other_formulas": [{"formula": "Y6PTe5", "space_group": "C2/m", "share_of_atoms": 0.75, "formation_energy_eV_per_atom": -1.667, "structure_is_by_analogy": true}, {"formula": "Y2PTe", "space_group": "P6_3/mmc", "share_of_atoms": 0.25, "formation_energy_eV_per_atom": -1.838, "structure_is_by_analogy": true}], "energy_above_that_mixture_meV_per_atom": 79}, "notes_on_the_results": {"notes": ["Through its 2 P and 4 Te, Y1 shares edges with 12 Y, and corners with 6 Y (Y–Te/P–Y 180°). Through its 1 P and 5 Te, Y2 shares edges with 12 Y, and corners with 6 Y (Y–P/Te–Y 167 to 180°).", "No lower state came from starting with parallel spins."], "on_the_method": {"known_error": "On compounds with a large volume per atom in our tests, it missed measured formation enthalpies by 0.06 eV per atom and volumes by 1.7% on average. Its competing phases and elements may have used any of our builds. Put on one zero, their energies agreed within 0.13 meV per atom in nine of ten, but about one magnetic run in fifty ended in another state."}}, "run_times": {"relaxation_and_ground_state": ["The learned potential PET-MAD, first guess at the structure, which DFT may not use (8 atoms): 12 s on 4 vCPUs (Intel Xeon).", "r²SCAN+rVV10 single point, 5 runs (8 atoms): from 5 s (147 k-points, light settings) to 8 s (392 k-points) on 4 vCPUs (AMD EPYC), summing to 34 s.", "r²SCAN+rVV10 relaxation (8 atoms, 200 k-points, 5 steps): 15 s on 16 vCPUs (Intel Xeon).", "r²SCAN+rVV10 single point with band energies (8 atoms, 200 k-points, bands at 112 k-points): 9 s on 16 vCPUs (Intel Xeon).", "r²SCAN+rVV10 single point with density of states (8 atoms, 75 k-points, 600-point k-mesh for the density of states): 11 s on 4 vCPUs (AMD EPYC).", "r²SCAN+rVV10+SOC single point with density of states (8 atoms, 75 k-points, 600-point k-mesh for the density of states): 17 s on 16 vCPUs (Intel Xeon).", "Together these used 15 vCPU-minutes."]}}